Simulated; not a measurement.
{"formula": "MoF5", "space_group": "C2/m", "property": "magnetic order and moments", "units": {"net spin moment": "μB per formula unit", "spin moment of Mo": "μB"}, "notes": ["An atom's calculated moment is the spin within a sphere whose radius is about 0.4 of its shortest bond. That isn't what is measured: in an ionic crystal it leaves out part of the ion's spin, a tenth in one test. So no difference from a measured moment is worked out.", "A ground state's magnetic order is among collinear orders.", "A ground state's net spin moment is of the spins alone.", "A ground state's spin moment of Mo is of the spin within an atomic sphere.", "A hybrid's magnetic order is among a few collinear orders from r²SCAN's search.", "The starting structure is a calculated one from the Materials Project, with 24 atoms in the primitive cell.", "The ground states with a U are in r²SCAN+U+rVV10 (U = 2.7 eV on Mo) and PBE+U (U = 4.38 eV on Mo).", "Each ground state has the lowest of a few collinear magnetic orders, which needn't be the real crystal's.", "A method without structure_from relaxed the crystal itself. Its time sums all of its runs on this crystal, with any search of magnetic orders. A method with structure_from starts from that ground state, whose runs its time leaves out, and so does one with relaxed_again_from, which then relaxes the crystal by its own method. Runs on elements and free atoms, which many crystals share, are mostly left out too. Machines differ, so like runs' times can differ severalfold. K-points are counted before symmetry."], "caution": "Some of these results are doubtful; see the notes after them.", "calculated": {"the local density approximation": [{"method": "LDA", "program": "our DFT code", "qualified_as": {"magnetic order": "its energy against the other sort of order wasn't established"}, "notes": ["The ground state's runs didn't search the filling of the open d or f shell, so a state of lower energy, perhaps with a gap, may have been missed."], "values": {"magnetic order": "ferrimagnetic", "net spin moment": 0.01, "spin moment of Mo": 0.36}, "vCPU_hours": 17, "longest_run": "Our DFT code, LDA relaxation (48 atoms, 64 k-points, spin-polarised, 6 steps): 7.4 min on 32 vCPUs (AMD EPYC)", "notes_on_the_results": {"notes": ["The density of states at the Fermi level, averaged over about 0.1 eV, is 0.73 per eV per atom. Its spin polarisation is 7%, in favour of the spin of the negative moments. It is on the verge of being a half-metal, and isn't counted as one: the spin of the positive moments has a gap of 0.08 eV, with the Fermi level within 0.05 eV of its lower edge. But its molecules are separate and have unpaired electrons, so the run could miss a gap that needs those to stay on their own molecules, or the molecules to distort or pair up."]}}], "GGAs": [{"method": "BLYP", "program": "our DFT code", "caution": "Some of these results are doubtful; see the notes after them.", "values": {"magnetic order": "ferrimagnetic", "net spin moment": 0.0, "spin moment of Mo": 0.45}, "vCPU_hours": 9.4, "longest_run": "Our DFT code, BLYP relaxation, unconverged (24 atoms, 120 k-points, spin-polarised, 30 steps): 6.8 min on 16 vCPUs (AMD EPYC)"}, {"method": "PBE", "program": "VASP 6.6.1", "caution": "Some of these results are doubtful; see the notes after them.", "values": {"magnetic order": "ferrimagnetic", "net spin moment": 0.0, "spin moment of Mo": 0.44}}, {"method": "PBE", "program": "our DFT code", "caution": "Some of these results are doubtful; see the notes after them.", "values": {"magnetic order": "ferrimagnetic", "net spin moment": 0.0, "spin moment of Mo": 0.44}, "vCPU_hours": 3.0, "longest_run": "Our DFT code, PBE relaxation (24 atoms, 120 k-points, spin-polarised, 16 steps): 64 s on 16 vCPUs (AMD EPYC)"}, {"method": "PBEsol", "program": "our DFT code", "caution": "Some of these results are doubtful; see the notes after them.", "values": {"magnetic order": "ferrimagnetic", "net spin moment": 0.0, "spin moment of Mo": 0.41}, "vCPU_hours": 2.6, "longest_run": "Our DFT code, PBEsol relaxation (24 atoms, 120 k-points, spin-polarised, 15 steps): 81 s on 16 vCPUs (AMD EPYC)"}, {"method": "PBEsol", "program": "VASP 6.6.1", "caution": "Some of these results are doubtful; see the notes after them.", "values": {"magnetic order": "ferrimagnetic", "net spin moment": 0.0, "spin moment of Mo": 0.41}}, {"method": "revPBE", "program": "our DFT code", "caution": "Some of these results are doubtful; see the notes after them.", "values": {"magnetic order": "ferrimagnetic", "net spin moment": 0.0, "spin moment of Mo": 0.46}, "vCPU_hours": 4.8, "longest_run": "Our DFT code, revPBE relaxation (24 atoms, 120 k-points, spin-polarised, 30 steps): 4.2 min on 16 vCPUs (AMD EPYC)"}, {"method": "RPBE", "program": "our DFT code", "caution": "Some of these results are doubtful; see the notes after them.", "values": {"magnetic order": "ferrimagnetic", "net spin moment": 0.0, "spin moment of Mo": 0.46}, "vCPU_hours": 2.5, "longest_run": "Our DFT code, RPBE relaxation (24 atoms, 120 k-points, spin-polarised, 20 steps): 2.3 min on 16 vCPUs (AMD EPYC)"}], "GGAs with dispersion forces": [{"method": "BEEF-vdW", "program": "VASP 6.6.1", "values": {"magnetic order": "ferrimagnetic", "net spin moment": 0.0, "spin moment of Mo": 0.47}}, {"method": "optB86b-vdW", "program": "VASP 6.6.1", "caution": "Some of these results are doubtful; see the notes after them.", "values": {"magnetic order": "ferrimagnetic", "net spin moment": 0.0, "spin moment of Mo": 0.43}}, {"method": "optB88-vdW", "program": "VASP 6.6.1", "values": {"magnetic order": "ferrimagnetic", "net spin moment": 0.0, "spin moment of Mo": 0.44}}, {"method": "PBE+D3", "program": "our DFT code", "caution": "Some of these results are doubtful; see the notes after them.", "values": {"magnetic order": "ferrimagnetic", "net spin moment": 0.0, "spin moment of Mo": 0.44}, "vCPU_hours": 3.2, "longest_run": "Our DFT code, PBE+D3 relaxation (24 atoms, 120 k-points, spin-polarised, 10 steps): 3.6 min on 16 vCPUs (Intel Xeon)"}, {"method": "rev-vdW-DF2", "program": "VASP 6.6.1", "values": {"magnetic order": "ferrimagnetic", "net spin moment": 0.0, "spin moment of Mo": 0.43}}, {"method": "revPBE+D3", "program": "our DFT code", "caution": "Some of these results are doubtful; see the notes after them.", "values": {"magnetic order": "ferrimagnetic", "net spin moment": 0.0, "spin moment of Mo": 0.45}, "vCPU_hours": 3.1, "longest_run": "Our DFT code, revPBE+D3 relaxation (48 atoms, 64 k-points, spin-polarised, 2 steps): 2.7 min on 16 vCPUs (Intel Xeon)"}, {"method": "rVV10", "program": "VASP 6.6.1", "values": {"magnetic order": "ferrimagnetic", "net spin moment": 0.0, "spin moment of Mo": 0.46}}, {"method": "vdW-DF-cx", "program": "VASP 6.6.1", "caution": "Some of these results are doubtful; see the notes after them.", "values": {"magnetic order": "ferrimagnetic", "net spin moment": 0.0, "spin moment of Mo": 0.43}}, {"method": "vdW-DF2", "program": "VASP 6.6.1", "values": {"magnetic order": "ferrimagnetic", "net spin moment": 0.0, "spin moment of Mo": 0.47}}, {"method": "vdW-DF3-opt2", "program": "VASP 6.6.1", "values": {"magnetic order": "ferrimagnetic", "net spin moment": 0.0, "spin moment of Mo": 0.43}}], "meta-GGAs": [{"method": "LAK", "program": "VASP 6.6.1", "values": {"magnetic order": "ferrimagnetic", "net spin moment": 0.0, "spin moment of Mo": 0.49}}, {"method": "MS2", "program": "VASP 6.6.1", "values": {"magnetic order": "ferrimagnetic", "net spin moment": 0.0, "spin moment of Mo": 0.46}}, {"method": "OFR2", "program": "VASP 6.6.1", "qualified_as": {"net spin moment": "in its own antiferromagnetic order"}, "values": {"magnetic order": "antiferromagnetic", "net spin moment": 0.0, "spin moment of Mo": 0.44}}, {"method": "r²SCAN", "program": "our DFT code", "values": {"magnetic order": "ferrimagnetic", "net spin moment": 0.0, "spin moment of Mo": 0.47}, "vCPU_hours": 2.4, "longest_run": "Our DFT code, r²SCAN single point (48 atoms, 3×3×3 k-mesh, spin-polarised, light settings): 32 s on 16 vCPUs (Intel Xeon)"}, {"method": "r²SCAN", "program": "VASP 6.6.1", "values": {"magnetic order": "ferrimagnetic", "net spin moment": 0.0, "spin moment of Mo": 0.47}}, {"method": "r²SCAN", "program": "ABINIT 10.8.3", "values": {"magnetic order": "ferrimagnetic", "net spin moment": 0.0, "spin moment of Mo": 0.49}}, {"method": "r²SCAN+D3", "program": "our DFT code", "caution": "Some of these results are doubtful; see the notes after them.", "values": {"magnetic order": "ferrimagnetic", "net spin moment": 0.0, "spin moment of Mo": 0.47}, "vCPU_hours": 3.0, "longest_run": "Our DFT code, r²SCAN+D3 relaxation (48 atoms, 4×4×4 k-mesh, spin-polarised, 2 steps): 83 s on 16 vCPUs (Intel Xeon)"}, {"method": "r²SCAN+D4", "program": "our DFT code", "values": {"magnetic order": "ferrimagnetic", "net spin moment": 0.0, "spin moment of Mo": 0.47}, "vCPU_hours": 2.7, "longest_run": "Our DFT code, r²SCAN+D4 relaxation (24 atoms, 54 k-points, spin-polarised, 7 steps): 83 s on 16 vCPUs (Intel Xeon)"}, {"method": "r²SCAN+rVV10", "program": "our DFT code", "caution": "Some of these results are doubtful; see the notes after them.", "values": {"magnetic order": "ferrimagnetic", "net spin moment": 0.0, "spin moment of Mo": 0.47}, "vCPU_hours": 2.3, "longest_run": "Our DFT code, r²SCAN+rVV10 relaxation (48 atoms, 3×3×3 k-mesh, spin-polarised, 7 steps): 38 s on 16 vCPUs (AMD EPYC)"}, {"method": "r²SCAN-L", "program": "VASP 6.6.1", "qualified_as": {"net spin moment": "in its own antiferromagnetic order"}, "values": {"magnetic order": "antiferromagnetic", "net spin moment": 0.0, "spin moment of Mo": 0.46}}, {"method": "SCAN", "program": "VASP 6.6.1", "values": {"magnetic order": "ferrimagnetic", "net spin moment": 0.0, "spin moment of Mo": 0.47}}], "functionals with a Hubbard U": [{"method": "PBE+U", "program": "our DFT code", "caution": "Some of these results are doubtful; see the notes after them.", "values": {"magnetic order": "ferrimagnetic", "net spin moment": 0.0, "spin moment of Mo": 0.5}, "vCPU_hours": 2.5, "longest_run": "Our DFT code, PBE+U relaxation (48 atoms, 12 k-points, spin-polarised, 10 steps): 1.7 min on 16 vCPUs (Intel Xeon)"}, {"method": "r²SCAN+U+rVV10", "program": "our DFT code", "caution": "Some of these results are doubtful; see the notes after them.", "values": {"magnetic order": "ferrimagnetic", "net spin moment": 0.0, "spin moment of Mo": 0.49}, "vCPU_hours": 2.3, "longest_run": "Our DFT code, r²SCAN+U+rVV10 search for the lowest filling of the orbitals (24 atoms, 9 k-points, spin-polarised, light settings): 2.8 min on 4 vCPUs (AMD EPYC)"}], "hybrid functionals": [{"method": "B3LYP", "program": "our DFT code", "caution": "Some of these results are doubtful; see the notes after them.", "values": {"magnetic order": "ferrimagnetic", "net spin moment": 0.0, "spin moment of Mo": 0.48}, "vCPU_hours": 19, "longest_run": "Our DFT code, B3LYP relaxation (24 atoms, 24 k-points, spin-polarised, 24 steps): 27 min on 16 vCPUs (Intel Xeon)"}, {"method": "HSE06", "program": "our DFT code", "caution": "Some of these results are doubtful; see the notes after them.", "values": {"magnetic order": "ferrimagnetic", "net spin moment": 0.0, "spin moment of Mo": 0.48}, "vCPU_hours": 11, "longest_run": "Our DFT code, HSE06 relaxation (24 atoms, 24 k-points, spin-polarised, 18 steps): 10 min on 16 vCPUs (Intel Xeon)"}, {"method": "HSE06+D3", "program": "our DFT code", "caution": "Some of these results are doubtful; see the notes after them.", "values": {"magnetic order": "ferrimagnetic", "net spin moment": 0.0, "spin moment of Mo": 0.48}, "vCPU_hours": 7.7, "longest_run": "Our DFT code, HSE06+D3 relaxation (24 atoms, 36 k-points, spin-polarised, 9 steps): 3.7 min on 16 vCPUs (AMD EPYC)"}, {"method": "HSEsol", "program": "our DFT code", "caution": "Some of these results are doubtful; see the notes after them.", "values": {"magnetic order": "ferrimagnetic", "net spin moment": 0.0, "spin moment of Mo": 0.47}, "vCPU_hours": 62, "longest_run": "Our DFT code, HSEsol relaxation (24 atoms, 24 k-points, spin-polarised, 20 steps): 2.1 h on 16 vCPUs (Intel Xeon)"}, {"method": "PBE0", "program": "our DFT code", "caution": "Some of these results are doubtful; see the notes after them.", "values": {"magnetic order": "ferrimagnetic", "net spin moment": 0.0, "spin moment of Mo": 0.48}, "vCPU_hours": 16, "longest_run": "Our DFT code, PBE0 relaxation (24 atoms, 24 k-points, spin-polarised, 14 steps): 16 min on 16 vCPUs (Intel Xeon)"}, {"method": "r²SCAN0", "program": "our DFT code", "values": {"magnetic order": "ferrimagnetic", "net spin moment": 0.0, "spin moment of Mo": 0.48}, "vCPU_hours": 8.7, "longest_run": "Our DFT code, r²SCAN0 single point (24 atoms, 24 k-points, spin-polarised): 4.7 min on 16 vCPUs (Intel Xeon)"}, {"method": "r²SCANh", "program": "our DFT code", "values": {"magnetic order": "ferrimagnetic", "net spin moment": 0.0, "spin moment of Mo": 0.48}, "vCPU_hours": 8.7, "longest_run": "Our DFT code, r²SCANh single point (24 atoms, 24 k-points, spin-polarised): 6.2 min on 16 vCPUs (Intel Xeon)"}]}, "without_a_value": [{"methods": ["AM05 in VASP", "revTPSS in VASP"], "why": "It gave no result. It was stopped before it finished."}], "notes_on_the_results": {"notes_on_several_methods": [{"methods": ["BLYP", "PBE", "PBEsol", "revPBE", "RPBE", "PBE+U", "B3LYP", "HSE06", "HSEsol", "PBE0"], "note": "Its relaxation moved far from the starting structure, so its bonding may differ from the real crystal's."}, {"methods": ["BLYP", "PBE", "PBEsol", "revPBE", "RPBE", "PBE+U", "B3LYP", "HSE06", "HSEsol", "PBE0"], "note": "Its layers, chains or molecules are all but unbound in this functional, so its volume probably depends on where the relaxation stopped."}, {"methods": ["PBE in our DFT code", "PBEsol in our DFT code", "optB86b-vdW", "PBE+D3", "vdW-DF-cx", "r²SCAN+D3", "r²SCAN+rVV10", "r²SCAN+U+rVV10"], "note": "The order that is lowest in the list has no final run to set against this one, so the pattern of the opposed spins is in doubt."}, {"methods": ["PBE+D3", "revPBE+D3", "r²SCAN+D3", "HSE06+D3"], "note": "D3's coefficients change steeply with this crystal's size, which may have given it a false cell, energy, modulus or magnetic order."}]}}